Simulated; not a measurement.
{"material": "amorphous Ga₁O₁.₂₉N₀.₁₄ on InAs", "family": "amorphous insulators on silicon, germanium and other cubic channels", "design": {"channel": "InAs", "host": "Ga", "guest": null, "share": 0.3, "nitrogen": 0.1}, "what": "one periodic stack of amorphous Ga₁O₁.₂₉N₀.₁₄ and InAs(001), with two interfaces", "formula": "Ga76In48As40N12O108", "method": "A stack is periodic, with two abrupt interfaces on InAs(001), and has no native oxide, interlayer, hydrogen or fixed charge. Both of the channel's faces end in In. The insulator has just enough extra anions to take the electrons of the faces' cut bonds. The insulator was melted and quenched between the faces by the learned potential PET-MAD, with every mass set to 25 u, under restraints that keep the channel whole, its back bonds free of anions, the anions apart and the film unpolarised. Then r²SCAN relaxed it for up to about eight steps at one k-point, with the channel's inner planes held, and lined up the two sides by the potentials at their atoms. The insulator's edges are medians over 6 cells of the glass alone, which PET-MAD quenched and r²SCAN relaxed. They are from PBE0 with 1/ε∞ of exact exchange, in one snapshot of PET-MAD's zero-point and 300 K vibrations. The channel's edges are HSE06's at r²SCAN's lattice, with the valence edge raised as spin–orbit coupling raises r²SCAN's. The code is our DFT code, but for the channel's lattice and spin–orbit shift and the glass's ε∞, which are VASP's.", "check_against_measurements": {"summary": "This method failed its check, against internal photoemission from one group on 12 channels and photoemission from seven groups on silicon. Between channels, a change in the insulator's conduction edge over the channel's valence edge was 0.68 eV off (root mean square), where 0.5 was allowed and predicting no change gives 0.70. A change of insulator was 0.69 eV off for electrons, against 0.64, and 0.87 for holes, against 0.92. Without silica, both were about twice as far off as predicting no change. Against internal photoemission, the conduction edges of insulators other than silica lay 0.5 eV too low on silicon, on average, and 0.5 eV too high on germanium. Barriers for holes were 0.7 eV too high on average, and Al₂O₃'s and HfO₂'s on silicon 0.9 to 2.3 eV too high. Nine of the alloy channels weren't compared, SiGe among them. The channel's gap, which the barrier for electrons subtracts, is unchecked, as are the density, the permittivity and the bonds.", "properties": {}}, "caveats": ["The potential feels no long-range field, and it sets where the ions near the interface end up, and so the interface's dipole. Melting eight pairs again in r²SCAN moved their mean barriers by up to 0.7 eV, and the standard errors leave that out.", "A stack has a gap if r²SCAN gives it over 0.3 eV at its one k-point. The others are averaged in, and the mean is unsound if they are the majority.", "By our own rule, a cell is partly crystallised if its cations' strongest Bragg peak is over half a perfect crystal's. Glassy ones have 0.15 to 0.4 of it, and some lie between.", "The hybrid's gaps of these glasses can miss those of real films by about 2 eV either way. Silica's is 9.9 eV against a measured 8.9 (Afanas'ev and Stesmans, 2000)."], "this_stack": {"electron_barrier_ev": 1.484, "hole_barrier_ev": 2.564, "r2scan_gap_at_one_k_point_ev": 1.107}, "mean_of_all_stacks": {"electron_barrier_ev": 1.185, "hole_barrier_ev": 2.867, "percent_with_a_gap": 100.0}, "partly_crystallised": false, "strongest_bragg_peak_of_the_cations": 0.231, "mean_atom_of_the_channel_faces": {"bonds_to_insulator_anions": 2.5, "bonds_to_insulator_cations": 0.375, "bonds_along_the_face": 0.0, "share_with_under_four_bonds": 0.0}, "largest_force_left_ev_angstrom": 0.083, "quench_ps": 14.7, "structure_from_learned_potential": {"lattice_angstrom": [[12.219, 0.0, 0.0], [0.0, 12.219, 0.0], [0.0, 0.0, 33.397]], "sites_fractional": [["In", 0.9884, 0.0028, 0.4484], ["In", 0.2862, 0.2756, 0.4514], ["In", 0.0311, 0.4824, 0.4558], ["In", 0.2676, 0.761, 0.4457], ["In", 0.4875, 0.9723, 0.464], ["In", 0.771, 0.2818, 0.4518], ["In", 0.5019, 0.4957, 0.4665], ["In", 0.7693, 0.768, 0.461], ["As", 0.1424, 0.3709, 0.405], ["As", 0.3946, 0.1223, 0.4138], ["As", 0.1289, 0.8855, 0.4086], ["As", 0.3899, 0.6203, 0.4093], ["As", 0.6238, 0.392, 0.4123], ["As", 0.8745, 0.139, 0.4072], ["As", 0.6282, 0.8727, 0.4139], ["As", 0.8927, 0.6286, 0.4175], ["In", 0.0041, 0.2536, 0.3627], ["In", 0.2593, 0.0113, 0.3653], ["In", 0.0018, 0.7519, 0.3658], ["In", 0.2603, 0.5098, 0.3633], ["In", 0.5085, 0.256, 0.3659], ["In", 0.7484, 0.0, 0.3664], ["In", 0.5052, 0.7533, 0.3654], ["In", 0.759, 0.5124, 0.3678], ["As", 0.125, 0.125, 0.3201], ["As", 0.375, 0.375, 0.3201], ["As", 0.125, 0.625, 0.3201], ["As", 0.375, 0.875, 0.3201], ["As", 0.625, 0.125, 0.3201], ["As", 0.875, 0.375, 0.3201], ["As", 0.625, 0.625, 0.3201], ["As", 0.875, 0.875, 0.3201], ["In", 0.0, 0.0, 0.2744], ["In", 0.25, 0.25, 0.2744], ["In", 0.0, 0.5, 0.2744], ["In", 0.25, 0.75, 0.2744], ["In", 0.5, 0.0, 0.2744], ["In", 0.75, 0.25, 0.2744], ["In", 0.5, 0.5, 0.2744], ["In", 0.75, 0.75, 0.2744], ["As", 0.125, 0.375, 0.2287], ["As", 0.375, 0.125, 0.2287], ["As", 0.125, 0.875, 0.2287], ["As", 0.375, 0.625, 0.2287], ["As", 0.625, 0.375, 0.2287], ["As", 0.875, 0.125, 0.2287], ["As", 0.625, 0.875, 0.2287], ["As", 0.875, 0.625, 0.2287], ["In", 0.0, 0.25, 0.1829], ["In", 0.25, 0.0, 0.1829], ["In", 0.0, 0.75, 0.1829], ["In", 0.25, 0.5, 0.1829], ["In", 0.5, 0.25, 0.1829], ["In", 0.75, 0.0, 0.1829], ["In", 0.5, 0.75, 0.1829], ["In", 0.75, 0.5, 0.1829], ["As", 0.125, 0.125, 0.1372], ["As", 0.375, 0.375, 0.1372], ["As", 0.125, 0.625, 0.1372], ["As", 0.375, 0.875, 0.1372], ["As", 0.625, 0.125, 0.1372], ["As", 0.875, 0.375, 0.1372], ["As", 0.625, 0.625, 0.1372], ["As", 0.875, 0.875, 0.1372], ["In", 0.0013, 0.0034, 0.09], ["In", 0.2475, 0.2508, 0.0924], ["In", 0.9956, 0.5075, 0.0903], ["In", 0.2421, 0.7553, 0.0903], ["In", 0.5047, 0.9965, 0.0908], ["In", 0.7456, 0.2536, 0.0903], ["In", 0.5068, 0.4938, 0.091], ["In", 0.7573, 0.7443, 0.0912], ["As", 0.1244, 0.379, 0.0445], ["As", 0.3821, 0.1349, 0.0492], ["As", 0.1259, 0.8864, 0.0419], ["As", 0.3699, 0.6172, 0.0495], ["As", 0.6314, 0.379, 0.0413], ["As", 0.8736, 0.1303, 0.0424], ["As", 0.632, 0.8663, 0.0462], ["As", 0.8886, 0.6394, 0.041], ["In", 0.9661, 0.2954, 0.0013], ["In", 0.2753, 0.0042, 0.0009], ["In", 0.0165, 0.7647, 0.9872], ["In", 0.277, 0.4749, 0.0013], ["In", 0.5091, 0.2403, 0.9959], ["In", 0.7645, 0.9816, 0.9987], ["In", 0.4962, 0.7394, 0.0054], ["In", 0.7482, 0.5277, 0.9963], ["Ga", 0.2184, 0.75, 0.8343], ["Ga", 0.8937, 0.0296, 0.611], ["Ga", 0.6544, 0.5673, 0.7826], ["Ga", 0.3976, 0.0513, 0.6342], ["O", 0.0921, 0.9739, 0.6908], ["Ga", 0.9845, 0.8632, 0.6895], ["O", 0.2484, 0.0639, 0.5702], ["Ga", 0.2239, 0.4804, 0.8328], ["O", 0.6059, 0.0764, 0.9835], ["Ga", 0.3426, 0.005, 0.8777], ["O", 0.5068, 0.548, 0.795], ["O", 0.2475, 0.5095, 0.9394], ["Ga", 0.6849, 0.3943, 0.5556], ["O", 0.2272, 0.9581, 0.9406], ["Ga", 0.1352, 0.0655, 0.9218], ["O", 0.28, 0.9109, 0.8422], ["Ga", 0.1359, 0.4049, 0.6446], ["O", 0.3153, 0.658, 0.6421], ["O", 0.226, 0.1996, 0.5025], ["Ga", 0.3416, 0.1697, 0.5506], ["Ga", 0.5641, 0.1819, 0.6886], ["N", 0.3124, 0.9949, 0.7585], ["Ga", 0.8811, 0.4234, 0.6602], ["O", 0.0319, 0.6264, 0.9435], ["Ga", 0.2747, 0.6246, 0.5891], ["O", 0.1365, 0.6014, 0.8282], ["O", 0.6841, 0.937, 0.7174], ["O", 0.97, 0.7989, 0.5319], ["Ga", 0.0479, 0.3491, 0.7202], ["Ga", 0.4954, 0.996, 0.9529], ["N", 0.0538, 0.7356, 0.6695], ["Ga", 0.592, 0.0533, 0.8566], ["Ga", 0.0096, 0.6133, 0.6992], ["O", 0.8643, 0.5586, 0.6823], ["O", 0.7617, 0.7472, 0.6864], ["Ga", 0.7823, 0.04, 0.6954], ["O", 0.5496, 0.061, 0.7911], ["O", 0.8637, 0.1812, 0.6107], ["O", 0.3906, 0.653, 0.7246], ["O", 0.6012, 0.0066, 0.9116], ["O", 0.1781, 0.6692, 0.4887], ["Ga", 0.6174, 0.3457, 0.8972], ["O", 0.656, 0.1911, 0.8783], ["Ga", 0.6422, 0.6233, 0.5428], ["N", 0.9909, 0.4098, 0.6169], ["O", 0.0113, 0.0207, 0.8952], ["Ga", 0.5605, 0.9054, 0.6889], ["Ga", 0.9915, 0.3539, 0.8418], ["O", 0.2328, 0.1166, 0.882], ["O", 0.3668, 0.3471, 0.9704], ["O", 0.8978, 0.3513, 0.7138], ["O", 0.0043, 0.0403, 0.5095], ["Ga", 0.1764, 0.6407, 0.9282], ["O", 0.9318, 0.5725, 0.5458], ["O", 0.6437, 0.9006, 0.634], ["O", 0.6865, 0.5539, 0.8357], ["Ga", 0.8692, 0.7094, 0.557], ["O", 0.3852, 0.8372, 0.4796], ["O", 0.3043, 0.3171, 0.5592], ["O", 0.5446, 0.2008, 0.7414], ["Ga", 0.6733, 0.1501, 0.7713], ["Ga", 0.8989, 0.9362, 0.5255], ["O", 0.1973, 0.7443, 0.9682], ["O", 0.603, 0.6082, 0.9812], ["O", 0.5493, 0.724, 0.5709], ["O", 0.4879, 0.7895, 0.6627], ["Ga", 0.5359, 0.8131, 0.8835], ["O", 0.0423, 0.0279, 0.5988], ["O", 0.1582, 0.182, 0.9562], ["O", 0.8551, 0.9124, 0.4731], ["O", 0.7528, 0.7129, 0.5201], ["N", 0.2639, 0.0729, 0.662], ["N", 0.3358, 0.2293, 0.8056], ["O", 0.1464, 0.3488, 0.8451], ["Ga", 0.2843, 0.8959, 0.5738], ["Ga", 0.9937, 0.5883, 0.8011], ["N", 0.9109, 0.4487, 0.804], ["Ga", 0.2079, 0.9712, 0.7996], ["Ga", 0.7793, 0.2287, 0.8468], ["O", 0.8, 0.6109, 0.9323], ["O", 0.7134, 0.4757, 0.743], ["O", 0.342, 0.5507, 0.5449], ["O", 0.8932, 0.3926, 0.472], ["Ga", 0.7627, 0.8114, 0.7385], ["O", 0.4182, 0.8965, 0.9068], ["Ga", 0.3591, 0.8097, 0.7483], ["O", 0.3353, 0.4347, 0.4759], ["Ga", 0.5316, 0.8229, 0.6107], ["O", 0.1318, 0.8367, 0.7963], ["O", 0.328, 0.7225, 0.794], ["O", 0.5022, 0.8569, 0.7429], ["N", 0.4668, 0.1163, 0.521], ["O", 0.5541, 0.8952, 0.5175], ["O", 0.4487, 0.1076, 0.8625], ["O", 0.9366, 0.9513, 0.8159], ["O", 0.5585, 0.9013, 0.841], ["O", 0.6531, 0.5164, 0.5856], ["Ga", 0.8867, 0.964, 0.92], ["O", 0.7356, 0.2776, 0.7943], ["O", 0.8094, 0.7253, 0.6043], ["Ga", 0.8189, 0.3792, 0.7625], ["O", 0.1303, 0.6636, 0.5719], ["Ga", 0.4098, 0.3112, 0.6302], ["Ga", 0.1088, 0.063, 0.5483], ["O", 0.5266, 0.3732, 0.5221], ["N", 0.9311, 0.2153, 0.8477], ["Ga", 0.4132, 0.4221, 0.5548], ["Ga", 0.2986, 0.2267, 0.9418], ["N", 0.11, 0.4523, 0.5175], ["O", 0.9133, 0.8504, 0.7396], ["Ga", 0.2029, 0.7578, 0.6615], ["Ga", 0.7246, 0.2333, 0.6229], ["O", 0.2094, 0.8704, 0.6219], ["Ga", 0.5788, 0.9106, 0.7859], ["O", 0.8368, 0.3509, 0.5534], ["O", 0.8098, 0.8729, 0.8838], ["Ga", 0.6007, 0.4532, 0.6352], ["Ga", 0.2048, 0.2049, 0.8364], ["O", 0.9495, 0.4763, 0.8793], ["Ga", 0.4253, 0.2565, 0.8509], ["O", 0.6129, 0.2736, 0.946], ["Ga", 0.236, 0.2142, 0.6825], ["O", 0.682, 0.6799, 0.7483], ["Ga", 0.3134, 0.814, 0.9398], ["O", 0.3323, 0.7552, 0.5582], ["Ga", 0.5469, 0.6308, 0.9301], ["O", 0.5219, 0.4798, 0.9121], ["Ga", 0.5069, 0.9976, 0.5522], ["Ga", 0.9476, 0.288, 0.5854], ["O", 0.5309, 0.6344, 0.5021], ["Ga", 0.509, 0.5241, 0.851], ["O", 0.4182, 0.6977, 0.9498], ["O", 0.5322, 0.361, 0.8499], ["O", 0.2863, 0.469, 0.7803], ["Ga", 0.458, 0.7606, 0.5238], ["Ga", 0.9832, 0.8157, 0.7884], ["O", 0.692, 0.1372, 0.6628], ["O", 0.0955, 0.2646, 0.6769], ["Ga", 0.7774, 0.829, 0.6402], ["Ga", 0.0591, 0.521, 0.5742], ["O", 0.5134, 0.6656, 0.8743], ["Ga", 0.5779, 0.2212, 0.5251], ["O", 0.1906, 0.491, 0.6026], ["Ga", 0.3676, 0.4434, 0.9146], ["O", 0.3274, 0.2304, 0.7261], ["Ga", 0.411, 0.1272, 0.7657], ["O", 0.4103, 0.8971, 0.9838], ["Ga", 0.6718, 0.1334, 0.9334], ["Ga", 0.4473, 0.6491, 0.6748], ["O", 0.8107, 0.0791, 0.9437], ["O", 0.6302, 0.7723, 0.9251], ["O", 0.7902, 0.1236, 0.739], ["Ga", 0.241, 0.9819, 0.7091], ["O", 0.2762, 0.834, 0.7026], ["O", 0.8215, 0.9706, 0.5686], ["O", 0.7328, 0.0623, 0.8294], ["O", 0.1221, 0.3142, 0.764], ["N", 0.8737, 0.856, 0.9616], ["O", 0.8864, 0.4191, 0.9691], ["O", 0.1218, 0.0929, 0.8129], ["O", 0.3986, 0.1181, 0.9541], ["O", 0.3499, 0.5032, 0.8614], ["O", 0.7099, 0.4931, 0.5123], ["Ga", 0.7818, 0.7629, 0.9276], ["N", 0.8703, 0.9507, 0.6596], ["Ga", 0.1423, 0.0013, 0.6378], ["O", 0.7567, 0.3687, 0.8774], ["O", 0.7414, 0.3776, 0.6412], ["Ga", 0.8134, 0.4866, 0.8501], ["Ga", 0.7955, 0.9222, 0.8317], ["Ga", 0.858, 0.4657, 0.5182], ["O", 0.4199, 0.1782, 0.6041], ["O", 0.2351, 0.7314, 0.8893], ["Ga", 0.1628, 0.3127, 0.5328], ["O", 0.6927, 0.1975, 0.4942], ["O", 0.0647, 0.2236, 0.5587], ["O", 0.5368, 0.3095, 0.6605], ["O", 0.1742, 0.9017, 0.5341], ["O", 0.0877, 0.4795, 0.6914], ["Ga", 0.271, 0.3223, 0.7653], ["Ga", 0.9878, 0.0777, 0.8395], ["O", 0.4603, 0.4388, 0.6071], ["O", 0.4919, 0.0441, 0.6783], ["Ga", 0.1192, 0.7633, 0.5314], ["Ga", 0.2393, 0.5319, 0.5045], ["Ga", 0.7241, 0.6009, 0.7017], ["O", 0.0221, 0.6416, 0.7518], ["O", 0.7206, 0.8577, 0.7904], ["O", 0.9215, 0.7106, 0.8194], ["O", 0.5826, 0.5674, 0.6714], ["Ga", 0.927, 0.5244, 0.931], ["N", 0.4316, 0.9402, 0.5952], ["O", 0.2779, 0.3351, 0.6525], ["Ga", 0.3766, 0.5874, 0.7731], ["O", 0.6379, 0.2612, 0.5776], ["O", 0.3409, 0.3015, 0.8954]]}, "structure_after_r2scan": {"lattice_angstrom": [[12.219, 0.0, 0.0], [0.0, 12.219, 0.0], [0.0, 0.0, 33.397]], "sites_fractional": [["In", 0.9779, 0.9947, 0.4501], ["In", 0.2762, 0.2677, 0.4522], ["In", 0.0192, 0.4755, 0.4581], ["In", 0.2578, 0.7548, 0.4479], ["In", 0.4783, 0.9639, 0.4673], ["In", 0.761, 0.2708, 0.4532], ["In", 0.492, 0.4888, 0.467], ["In", 0.7577, 0.7591, 0.4625], ["As", 0.1345, 0.3682, 0.4066], ["As", 0.3915, 0.1178, 0.4155], ["As", 0.1237, 0.8828, 0.4102], ["As", 0.3832, 0.617, 0.4108], ["As", 0.6189, 0.3875, 0.4135], ["As", 0.8693, 0.1334, 0.4081], ["As", 0.6202, 0.8696, 0.4156], ["As", 0.8872, 0.624, 0.4192], ["In", 0.9997, 0.2492, 0.3634], ["In", 0.2562, 0.0083, 0.3661], ["In", 0.9984, 0.7481, 0.3668], ["In", 0.2551, 0.505, 0.3642], ["In", 0.5044, 0.2522, 0.3666], ["In", 0.743, 0.995, 0.367], ["In", 0.5006, 0.7493, 0.3661], ["In", 0.7552, 0.5081, 0.3685], ["As", 0.125, 0.125, 0.3201], ["As", 0.375, 0.375, 0.3201], ["As", 0.125, 0.625, 0.3201], ["As", 0.375, 0.875, 0.3201], ["As", 0.625, 0.125, 0.3201], ["As", 0.875, 0.375, 0.3201], ["As", 0.625, 0.625, 0.3201], ["As", 0.875, 0.875, 0.3201], ["In", 0.0, 0.0, 0.2744], ["In", 0.25, 0.25, 0.2744], ["In", 0.0, 0.5, 0.2744], ["In", 0.25, 0.75, 0.2744], ["In", 0.5, 0.0, 0.2744], ["In", 0.75, 0.25, 0.2744], ["In", 0.5, 0.5, 0.2744], ["In", 0.75, 0.75, 0.2744], ["As", 0.125, 0.375, 0.2287], ["As", 0.375, 0.125, 0.2287], ["As", 0.125, 0.875, 0.2287], ["As", 0.375, 0.625, 0.2287], ["As", 0.625, 0.375, 0.2287], ["As", 0.875, 0.125, 0.2287], ["As", 0.625, 0.875, 0.2287], ["As", 0.875, 0.625, 0.2287], ["In", 0.0, 0.25, 0.1829], ["In", 0.25, 0.0, 0.1829], ["In", 0.0, 0.75, 0.1829], ["In", 0.25, 0.5, 0.1829], ["In", 0.5, 0.25, 0.1829], ["In", 0.75, 0.0, 0.1829], ["In", 0.5, 0.75, 0.1829], ["In", 0.75, 0.5, 0.1829], ["As", 0.125, 0.125, 0.1372], ["As", 0.375, 0.375, 0.1372], ["As", 0.125, 0.625, 0.1372], ["As", 0.375, 0.875, 0.1372], ["As", 0.625, 0.125, 0.1372], ["As", 0.875, 0.375, 0.1372], ["As", 0.625, 0.625, 0.1372], ["As", 0.875, 0.875, 0.1372], ["In", 0.9985, 0.0043, 0.0902], ["In", 0.2458, 0.2526, 0.0927], ["In", 0.9959, 0.5041, 0.0899], ["In", 0.2432, 0.7521, 0.0913], ["In", 0.504, 0.997, 0.0913], ["In", 0.7501, 0.2505, 0.0883], ["In", 0.5082, 0.4919, 0.0907], ["In", 0.7577, 0.7431, 0.0908], ["As", 0.1211, 0.3735, 0.0447], ["As", 0.3765, 0.1313, 0.0506], ["As", 0.1158, 0.8733, 0.0453], ["As", 0.3671, 0.6131, 0.0507], ["As", 0.6258, 0.3709, 0.0405], ["As", 0.8795, 0.128, 0.0401], ["As", 0.6272, 0.8643, 0.0473], ["As", 0.884, 0.631, 0.0413], ["In", 0.9918, 0.2741, 0.9927], ["In", 0.2645, 0.9915, 0.0078], ["In", 0.0072, 0.7563, 0.9879], ["In", 0.2708, 0.4731, 0.0025], ["In", 0.4973, 0.2331, 0.9953], ["In", 0.7587, 0.9785, 0.0004], ["In", 0.4923, 0.7362, 0.0067], ["In", 0.7415, 0.5185, 0.9966], ["Ga", 0.2064, 0.7423, 0.8352], ["Ga", 0.8787, 0.0174, 0.6119], ["Ga", 0.6402, 0.5576, 0.785], ["Ga", 0.3796, 0.0393, 0.6349], ["O", 0.0764, 0.9619, 0.692], ["Ga", 0.9685, 0.8525, 0.6898], ["O", 0.2342, 0.0535, 0.5715], ["Ga", 0.2089, 0.4736, 0.8357], ["O", 0.5929, 0.0712, 0.9851], ["Ga", 0.338, 0.9959, 0.8753], ["O", 0.493, 0.5388, 0.7975], ["O", 0.2375, 0.5051, 0.941], ["Ga", 0.668, 0.3832, 0.5563], ["O", 0.2061, 0.9521, 0.949], ["Ga", 0.1217, 0.0542, 0.9241], ["O", 0.2672, 0.9027, 0.8423], ["Ga", 0.1166, 0.3948, 0.6459], ["O", 0.3004, 0.6454, 0.6442], ["O", 0.2158, 0.1911, 0.5038], ["Ga", 0.3278, 0.1577, 0.5506], ["Ga", 0.5418, 0.1673, 0.6883], ["N", 0.2925, 0.9952, 0.7594], ["Ga", 0.8628, 0.4128, 0.6611], ["O", 0.021, 0.6209, 0.9432], ["Ga", 0.2593, 0.6136, 0.5906], ["O", 0.1204, 0.5933, 0.8303], ["O", 0.6695, 0.9277, 0.7198], ["O", 0.9559, 0.7879, 0.5328], ["Ga", 0.0282, 0.3379, 0.7217], ["Ga", 0.4802, 0.9927, 0.9547], ["N", 0.0407, 0.7246, 0.672], ["Ga", 0.5907, 0.0406, 0.8576], ["Ga", 0.9937, 0.6024, 0.7007], ["O", 0.8476, 0.5475, 0.6846], ["O", 0.7426, 0.737, 0.6877], ["Ga", 0.7652, 0.0294, 0.6951], ["O", 0.5753, 0.0527, 0.7982], ["O", 0.8492, 0.1694, 0.6126], ["O", 0.3813, 0.6408, 0.7265], ["O", 0.5854, 0.9973, 0.9136], ["O", 0.1671, 0.6592, 0.4899], ["Ga", 0.6053, 0.3355, 0.8972], ["O", 0.6415, 0.1826, 0.8783], ["Ga", 0.6288, 0.6129, 0.545], ["N", 0.9734, 0.3984, 0.6186], ["O", 0.9976, 0.0106, 0.8975], ["Ga", 0.5457, 0.8946, 0.6911], ["Ga", 0.9795, 0.3442, 0.8413], ["O", 0.2254, 0.1051, 0.8863], ["O", 0.3526, 0.3402, 0.9708], ["O", 0.8792, 0.3412, 0.7151], ["O", 0.9907, 0.0308, 0.5116], ["Ga", 0.1654, 0.635, 0.9284], ["O", 0.9172, 0.561, 0.5473], ["O", 0.6277, 0.8893, 0.6363], ["O", 0.6736, 0.5448, 0.8381], ["Ga", 0.8557, 0.6987, 0.5581], ["O", 0.3736, 0.83, 0.4832], ["O", 0.2924, 0.3055, 0.5613], ["O", 0.5181, 0.1777, 0.7423], ["Ga", 0.6579, 0.1487, 0.7684], ["Ga", 0.8854, 0.9256, 0.5266], ["O", 0.1869, 0.7352, 0.9698], ["O", 0.5926, 0.6002, 0.9837], ["O", 0.5365, 0.7119, 0.5741], ["O", 0.4728, 0.7776, 0.6656], ["Ga", 0.5237, 0.8055, 0.8869], ["O", 0.0275, 0.0163, 0.6002], ["O", 0.1346, 0.1849, 0.9551], ["O", 0.8439, 0.904, 0.4741], ["O", 0.7384, 0.7038, 0.5221], ["N", 0.2475, 0.0622, 0.6636], ["N", 0.3167, 0.2232, 0.8071], ["O", 0.1339, 0.3404, 0.848], ["Ga", 0.2699, 0.8834, 0.5751], ["Ga", 0.9779, 0.5786, 0.8032], ["N", 0.8954, 0.4394, 0.8051], ["Ga", 0.1916, 0.9627, 0.8004], ["Ga", 0.7703, 0.2119, 0.8492], ["O", 0.7917, 0.5957, 0.9374], ["O", 0.6965, 0.4651, 0.7454], ["O", 0.3265, 0.539, 0.5471], ["O", 0.883, 0.3826, 0.4739], ["Ga", 0.7483, 0.8008, 0.7401], ["O", 0.4016, 0.8909, 0.9091], ["Ga", 0.3501, 0.7905, 0.7487], ["O", 0.3264, 0.4259, 0.478], ["Ga", 0.5149, 0.8119, 0.613], ["O", 0.1219, 0.8256, 0.7959], ["O", 0.3163, 0.7104, 0.7957], ["O", 0.487, 0.8535, 0.7464], ["N", 0.4548, 0.1026, 0.5229], ["O", 0.5448, 0.8829, 0.5207], ["O", 0.4413, 0.0982, 0.8612], ["O", 0.9318, 0.935, 0.817], ["O", 0.5405, 0.8903, 0.8431], ["O", 0.6381, 0.5041, 0.5876], ["Ga", 0.8727, 0.9494, 0.9209], ["O", 0.7245, 0.2642, 0.7959], ["O", 0.8016, 0.7132, 0.6065], ["Ga", 0.804, 0.3699, 0.7639], ["O", 0.1155, 0.6538, 0.573], ["Ga", 0.39, 0.3001, 0.6301], ["Ga", 0.0946, 0.0531, 0.5502], ["O", 0.5157, 0.3612, 0.524], ["N", 0.9218, 0.2061, 0.8495], ["Ga", 0.4002, 0.4117, 0.5552], ["Ga", 0.2834, 0.2183, 0.9416], ["N", 0.0987, 0.4425, 0.5196], ["O", 0.8983, 0.8401, 0.7399], ["Ga", 0.1892, 0.7467, 0.6633], ["Ga", 0.7096, 0.221, 0.6237], ["O", 0.1971, 0.8598, 0.6241], ["Ga", 0.5722, 0.9026, 0.7885], ["O", 0.8207, 0.34, 0.5551], ["O", 0.809, 0.8426, 0.8872], ["Ga", 0.5834, 0.44, 0.6364], ["Ga", 0.1912, 0.1951, 0.8407], ["O", 0.9375, 0.4681, 0.8795], ["Ga", 0.4142, 0.2461, 0.8508], ["O", 0.6033, 0.2653, 0.9463], ["Ga", 0.2159, 0.2033, 0.6824], ["O", 0.6672, 0.6698, 0.7505], ["Ga", 0.3016, 0.8097, 0.9432], ["O", 0.3204, 0.7431, 0.5609], ["Ga", 0.5333, 0.6214, 0.9326], ["O", 0.5083, 0.4709, 0.9142], ["Ga", 0.4966, 0.9857, 0.5549], ["Ga", 0.9322, 0.2771, 0.5865], ["O", 0.5163, 0.6232, 0.5051], ["Ga", 0.4942, 0.5172, 0.8535], ["O", 0.408, 0.6942, 0.9525], ["O", 0.5171, 0.3542, 0.8512], ["O", 0.269, 0.4613, 0.7828], ["Ga", 0.4462, 0.7503, 0.5264], ["Ga", 0.9739, 0.8008, 0.7869], ["O", 0.671, 0.1246, 0.663], ["O", 0.0756, 0.2523, 0.6793], ["Ga", 0.7612, 0.8169, 0.6411], ["Ga", 0.0462, 0.5102, 0.5741], ["O", 0.5009, 0.6578, 0.8772], ["Ga", 0.5648, 0.2086, 0.5261], ["O", 0.1734, 0.4825, 0.6051], ["Ga", 0.3544, 0.4332, 0.9159], ["O", 0.3001, 0.2302, 0.7274], ["Ga", 0.3755, 0.1292, 0.7631], ["O", 0.3993, 0.8924, 0.9867], ["Ga", 0.6596, 0.1234, 0.9339], ["Ga", 0.433, 0.6359, 0.6756], ["O", 0.7971, 0.0661, 0.9444], ["O", 0.6193, 0.7627, 0.9282], ["O", 0.774, 0.1207, 0.7367], ["Ga", 0.2252, 0.9704, 0.7104], ["O", 0.2611, 0.8225, 0.7056], ["O", 0.8071, 0.9566, 0.5699], ["O", 0.7485, 0.0356, 0.8481], ["O", 0.096, 0.3111, 0.7678], ["N", 0.862, 0.8466, 0.9652], ["O", 0.899, 0.4056, 0.9702], ["O", 0.1093, 0.0832, 0.8174], ["O", 0.3861, 0.1159, 0.9561], ["O", 0.3354, 0.4975, 0.8637], ["O", 0.6963, 0.4841, 0.5141], ["Ga", 0.7715, 0.7485, 0.9314], ["N", 0.8541, 0.9389, 0.6604], ["Ga", 0.1271, 0.9896, 0.6392], ["O", 0.7459, 0.3574, 0.8794], ["O", 0.7225, 0.3639, 0.644], ["Ga", 0.7999, 0.4742, 0.8514], ["Ga", 0.7948, 0.8952, 0.8354], ["Ga", 0.8437, 0.4542, 0.5196], ["O", 0.4054, 0.1658, 0.6055], ["O", 0.2221, 0.7267, 0.8901], ["Ga", 0.1509, 0.3025, 0.5343], ["O", 0.6811, 0.1872, 0.4958], ["O", 0.0522, 0.2142, 0.5608], ["O", 0.5124, 0.2986, 0.6636], ["O", 0.1595, 0.8894, 0.5361], ["O", 0.0716, 0.4685, 0.6936], ["Ga", 0.2444, 0.317, 0.7684], ["Ga", 0.9709, 0.0649, 0.8414], ["O", 0.4445, 0.4272, 0.6083], ["O", 0.4724, 0.0295, 0.6796], ["Ga", 0.1045, 0.7517, 0.5319], ["Ga", 0.2281, 0.5218, 0.5053], ["Ga", 0.7069, 0.5905, 0.7033], ["O", 0.0037, 0.6349, 0.7536], ["O", 0.712, 0.8455, 0.7931], ["O", 0.9073, 0.7036, 0.8204], ["O", 0.5668, 0.5539, 0.6732], ["Ga", 0.9218, 0.5122, 0.9318], ["N", 0.4164, 0.9284, 0.5969], ["O", 0.2572, 0.3225, 0.6521], ["Ga", 0.3634, 0.575, 0.775], ["O", 0.6227, 0.2489, 0.579], ["O", 0.3277, 0.2924, 0.8954]]}, "definitions": "The barrier for holes is the channel's valence edge less the insulator's, and that for electrons is the insulator's conduction edge less the channel's. By our own rule, the glass's valence edge passes over one filled level for every 20 anions, which in oxides usually puts it 0.2 to 0.7 eV under the highest, and with nitrogen can put it further. Its conduction edge passes over up to as many empty levels that are spread over fewer than ten atoms.", "run_times": ["r²SCAN and HSE06 on the channel's crystal in our DFT code (8 atoms): 52 s on 16 vCPUs (AMD EPYC).", "melt, quench and vibrations of the glass with PET-MAD, 6 runs (124 atoms): 2,705 to 3,780 s each on 4 vCPUs (AMD EPYC).", "r²SCAN relaxation of the glass in our DFT code, 6 runs (124 atoms): 162 to 2,187 s each on 16 vCPUs (AMD EPYC, Intel Xeon).", "levels of the glass in our DFT code, once with HSE06 and twice with dielectric-dependent PBE0, 6 runs (124 atoms): 413 to 1,172 s each on 16 vCPUs (AMD EPYC, Intel Xeon).", "melt and quench of the insulator on the channel with PET-MAD, 10 runs (284 atoms): 1,095 to 2,236 s each on 16 vCPUs (AMD EPYC, Intel Xeon).", "r²SCAN relaxation of the stack in our DFT code, 10 runs (284 atoms): 265 to 1,546 s each on 16 vCPUs (AMD EPYC, Intel Xeon)."]}